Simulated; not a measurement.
{"formula": "Rb2CaCdAs2", "space_group": "P-4m2", "property": "electric field gradients and quadrupole couplings", "method": {"name": "r²SCAN+rVV10", "program": "dft", "known_error": "In our tests on 74 crystals, 83 quadrupole couplings of various elements lay typically 10% from the measured ones, and within 25% four times in five, though small ones can be far off."}, "notes": ["The gradients are for atoms at rest. Vzz is the tensor's principal value of largest size. A coupling is the size of eQVzz/h, for the isotope's tabulated quadrupole moment Q (Stone, IAEA, INDC(NDS)-0833, 2021)."], "caution": "The crystal's structure or ground state is in some doubt; see the notes after the results.", "structure": {"cell": {"a": 4.782, "c": 8.101}, "sites": [["Rb", "2g", 0, 0.5, 0.3605], ["Ca", "1a", 0, 0, 0], ["Cd", "1b", 0.5, 0.5, 0], ["As", "2g", 0, 0.5, 0.8036]], "relaxed_in": "r²SCAN+rVV10", "starting_structure": "a calculated one from the Open Quantum Materials Database"}, "values": {"sites": {"Rb": {"Vzz_1e21_V_per_m2": -0.98, "asymmetry": 0.28, "isotope": "87Rb", "quadrupole_coupling_size_MHz": 3.17, "highest_NQR_line_MHz": 1.6}, "Ca": {"Vzz_1e21_V_per_m2": 0.76, "asymmetry": 0.0, "isotope": "43Ca", "quadrupole_coupling_size_MHz": 0.754, "highest_NQR_line_MHz": 0.161}, "Cd": {"Vzz_1e21_V_per_m2": 4.45, "asymmetry": 0.0}, "As": {"Vzz_1e21_V_per_m2": -17.3, "asymmetry": 0.73, "Vzz_axis": "at right angles to c", "isotope": "75As", "quadrupole_coupling_size_MHz": 130, "highest_NQR_line_MHz": 70.5}}}, "ground_state": {"method": "r²SCAN+rVV10", "program": "dft", "energy_above_hull_meV_per_atom": 0, "magnetic_order": "none"}, "notes_on_the_results": {"notes": ["By Löwdin's projections, As's p orbital along the axis of Vzz holds 1.61 electrons, and the two across it 1.46 each on average. These counts move charge from anions to cations, so they compare only between sites with like neighbours, and to about 0.03 electron. In our tests an imbalance of under 0.2 electron followed the gradient poorly.", "The remaining notes are on the crystal's structure and ground state.", "At its size, the gap in r²SCAN+rVV10 is typically 20 to 40% too narrow, by our tests, and can be under half the real one."]}, "run_times": {"this_property": ["r²SCAN+rVV10 single point with electric field gradients (6 atoms, 192 k-points): 24 s on 4 vCPUs (Intel Xeon).", "r²SCAN+rVV10 single point (6 atoms, 192 k-points): 29 s on 4 vCPUs (Intel Xeon).", "Together these used 3.5 vCPU-minutes."]}}